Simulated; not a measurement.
{"formula": "NdCoSb2", "space_group": "P4/nmm", "property": "relaxed structure and formation energy", "method": {"name": "r²SCAN", "program": "our DFT code", "known_error": "On magnetic metals in our tests, it missed measured formation enthalpies by 0.08 eV per atom and volumes by 2% on average. Its competing phases and elements may have used one too. Put on one zero, their energies agreed within 0.13 meV per atom in nine of ten, but about one magnetic run in fifty ended in another state."}, "notes": ["A learned potential took the relaxation's first steps, and DFT finished it. No distortion of lower symmetry was looked for, except any that an order of spins or orbitals brings, so the crystal may be unstable against one.", "The values with spin–orbit coupling rest on a further run, with no atom moved and the spins started along c. All the others leave it out. The coupling's change in the states at the Fermi level is from a coarse mesh of k-points, which in our tests left it up to 0.06 per eV per atom off.", "The hull is built from a list of measured and predicted phases of these elements, in the same method. Most of those were relaxed by a learned potential and then loosely by DFT, which in a few left the potential's cell as it was.", "The states at the Fermi level are averaged over about 0.1 eV.", "A label such as Sb1 counts that element's sites, in the structure's order.", "The formation energy is relative to double hcp Nd, ferromagnetic fcc Co (lower in r²SCAN than its usual form) and rhombohedral Sb.", "Our list of phases has no other structure of this formula, so none was compared.", "Nd is calculated as trivalent, with its 4f electrons held in the core, so their moment and levels are left out. Its PAW file is pslibrary's, regenerated with an added f projector that was set by agreement with VASP.", "Holding 4f in the core leaves false steps in formation energy from one lanthanide to the next. The energy above the hull mostly cancels these steps. r²SCAN puts the magnetic metals Cr, Fe and Co too low in energy beside many of their compounds, so one that has been made can seem unstable, most of all where that element is among its competing phases. In our tests, the formation energies of CoSb, Co₂P, Zr₂Co, HfCo₂, FeGe, FeSi and Cr₃Si lay about 0.1 to 0.2 eV per atom above measured ones, but those of Pt's alloys with Cr or Fe (CrPt₃, FePt, FePt₃ and Fe₃Pt) lay about as far below. A frozen 4f shell overstates the lanthanides' contraction. In our r²SCAN tests against measured cells, insulators' volumes were typically 2% too large with Pr or Nd and 1 to 2% too small with Dy to Tm, against 0.5% too large with Y, La or Lu.", "Its values with spin–orbit coupling are our DFT code's without it, plus the changes that VASP finds in r²SCAN, since our DFT code can't add it with our PAW files that hold 4f electrons in the core.", "r²SCAN can give a metal moments that are too large, or that the real one lacks, and can choose the wrong order."], "caution": "Some of these results are doubtful; see the notes after them.", "structure": {"origin_choice": 2, "cell": {"a": 4.385, "c": 9.85}, "sites": [["Nd", "2c", 0.25, 0.25, 0.2397], ["Co", "2a", 0.75, 0.25, 0], ["Sb", "2b", 0.75, 0.25, 0.5], ["Sb", "2c", 0.25, 0.25, 0.8676]], "relaxed_in": "r²SCAN", "before_relaxation": {"source": "a calculated one from the Materials Project", "space_group": "P4/nmm", "origin_choice": 2, "cell": {"a": 4.39, "c": 9.86}, "sites": [["Nd", "2c", 0.25, 0.25, 0.244], ["Co", "2a", 0.75, 0.25, 0], ["Sb", "2b", 0.75, 0.25, 0.5], ["Sb", "2c", 0.25, 0.25, 0.8661]]}}, "values": {"formation_energy_eV_per_atom": -0.685, "energy_above_hull_meV_per_atom": 87, "band_gap_eV": 0.0, "states_at_fermi_level_per_eV_per_atom": 0.39, "unenhanced_sommerfeld_coefficient_mJ_per_K2_per_mol_of_atoms": 0.91, "density_g_per_cm3": 7.83, "volume_Å3_per_atom": 23.67, "magnetic_order_without_4f_moments": "antiferromagnetic", "kind_of_order_is_decided_in_this_method": true, "net_moment_without_4f_moments_μB_per_formula_unit": 0.0, "formation_energy_with_spin_orbit_eV_per_atom": -0.681, "band_gap_with_spin_orbit_eV": 0.0, "states_at_fermi_level_with_spin_orbit_per_eV_per_atom": 0.4, "dimensions_of_bonding": 3, "is_polar": false, "nearest_neighbours_Å": {"Co–Sb": 2.55, "Sb–Sb": 3.1, "Nd–Co": 3.22}, "neighbours": {"Nd": "4 Co at 3.22 Å and 8 Sb (4 at 3.28 and 4 at 3.37 Å) [1 more Sb at 3.67 Å]", "Co": "4 Sb at 2.55 Å, 4 Co at 3.10 Å and 4 Nd at 3.22 Å", "Sb1": "4 Sb at 3.10 Å and 4 Nd at 3.37 Å", "Sb2": "4 Co at 2.55 Å and 4 Nd at 3.28 Å [1 more Nd at 3.67 Å]"}, "lowest_mixture_of_other_formulas": [{"formula": "NdSb", "space_group": "Fm-3m", "share_of_atoms": 0.5, "formation_energy_eV_per_atom": -1.449, "structure_is_from": "the Materials Project"}, {"formula": "CoSb3", "space_group": "Im-3", "share_of_atoms": 0.333, "formation_energy_eV_per_atom": -0.142, "structure_is_from": "the Materials Project"}, {"formula": "Co", "share_of_atoms": 0.167}], "energy_above_that_mixture_meV_per_atom": 87}, "notes_on_the_results": {"notes": ["The relaxed crystal is itself among the listed phases, one from the Materials Project, and the Materials Project or the COD lists a sample in its space group.", "In its magnetic order, a distortion strains the crystal by up to 0.2% and shifts atoms by up to 0.04 Å, which is averaged out in the structure that is given."]}, "run_times": {"relaxation_and_ground_state": ["Our DFT code, r²SCAN single point, 6 runs (8 atoms): from 11 s (256 k-points, light settings) to 35 s (486 k-points, spin-polarised) on 4 vCPUs (AMD EPYC), summing to 2.4 min.", "Our DFT code, r²SCAN single point, 10 runs (spin-polarised): from 12 s (16 atoms, 128 k-points, light settings) to 87 s (32 atoms, 128 k-points) on 16 vCPUs (AMD EPYC), summing to 4.7 min.", "Our DFT code, r²SCAN relaxation, 6 runs (spin-polarised): from 21 s (8 atoms, 512 k-points, 4 steps) to 3.0 min (32 atoms, 128 k-points, 5 steps) on 16 vCPUs, summing to 6.5 min.", "Our DFT code, r²SCAN single point with band energies (32 atoms, 128 k-points, bands at 87 k-points, spin-polarised): 3.0 min on 16 vCPUs (AMD EPYC)."]}}